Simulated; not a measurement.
{"formula": "V3S", "space_group": "P4_2/nbc", "property": "relaxed structure and formation energy", "method": {"name": "r²SCAN", "program": "dft", "known_error": "On compounds other than oxides and halides in our tests, it missed measured formation enthalpies by 0.06 eV per atom and volumes by 1.6% on average. Its competing phases and elements may have used any of our builds. Put on one zero, their energies agreed within 0.13 meV per atom in nine of ten, but about one magnetic run in fifty ended in another state."}, "notes": ["A learned potential took the relaxation's first steps, and DFT finished it. No distortion of lower symmetry was looked for, except any that an order of spins or orbitals brings, so the crystal may be unstable against one.", "The hull is built from a list of measured and predicted phases of these elements, in the same method. Most of those were relaxed by a learned potential and then loosely by DFT, which in a few left the potential's cell as it was.", "In our tests the cohesive energies of 22 transition metals missed by 0.4 eV per atom on average, and a compound carries its elements' errors in proportion.", "The states at the Fermi level are averaged over about 0.1 eV.", "A label such as V1 counts that element's sites, in the structure's order.", "The formation energy is relative to bcc V and orthorhombic S₈."], "values": {"formation_energy_eV_per_atom": -0.628, "energy_above_hull_meV_per_atom": 32, "cohesive_energy_eV_per_atom": 4.87, "band_gap_eV": 0.0, "states_at_fermi_level_per_eV_per_atom": 0.63, "unenhanced_sommerfeld_coefficient_mJ_per_K2_per_mol_of_atoms": 1.48, "density_g_per_cm3": 6.17, "volume_Å3_per_atom": 12.43, "magnetic_order": "none", "dimensions_of_bonding": 3, "is_polar": false, "nearest_neighbours_Å": {"V–S": 2.35}, "neighbours": {"V1": "4 S (2 at 2.37 and 2 at 2.38 Å) and 11 V at 2.61 to 3.03 Å", "V2": "2 S at 2.36 Å (143° apart) and 11 V at 2.61 to 3.03 Å [2 more S at 2.99 Å]", "V3": "2 S at 2.35 Å and 12 V (1 at 2.35 and 11 at 2.72 to 2.91 Å)", "S": "8 V at 2.35 to 2.38 Å"}, "lowest_mixture_of_other_formulas": [{"formula": "VS", "space_group": "P6_3/mmc", "share_of_atoms": 0.5, "formation_energy_eV_per_atom": -1.319, "structure_is_from": "the Materials Project"}, {"formula": "V", "share_of_atoms": 0.5}], "energy_above_that_mixture_meV_per_atom": 32}, "measured": ["Measured on V3S (I-42m): volume 12.86 Å³/atom (diffraction)."], "structure": {"origin_choice": 2, "cell": {"a": 9.274, "c": 4.626}, "sites": [["V", "8h", 0.6027, 0.25, 0], ["V", "8j", 0.047, 0.047, 0.25], ["V", "8j", 0.6603, 0.6603, 0.25], ["S", "8i", 0.5409, 0.25, 0.5]], "relaxed_in": "r²SCAN", "before_relaxation": {"source": "a guess, made by putting other elements into another crystal's structure, and relaxing or resizing it with learned potentials", "space_group": "P4_2/n", "origin_choice": 2, "cell": {"a": 9.24, "c": 4.677}, "sites": [["V", "8g", 0.0338, 0.5597, 0.2358], ["V", "8g", 0.1033, 0.2364, 0.0155], ["V", "8g", 0.1558, 0.6653, 0.7206], ["S", "8g", 0.0417, 0.2258, 0.5177]]}}, "notes_on_the_results": {"notes": ["The crystal's relaxation began in space group P4_2/n with 32 atoms in the primitive cell, and ended within 0.03 Å of the higher symmetry of space group P4_2/nbc.", "Through its 4 S, V1 shares edges with 5 V, and corners with 18 V (V–S–V 67 to 152°). Through their 2 S, V2 and V3 each share corners with 14 V (V–S–V 67 to 149°).", "Another structure of this formula, a measured one (COD 2310928) in space group I-42m, lies 12 meV per atom above the crystal.", "The relaxed crystal is itself among the listed phases, one from the Materials Project, and the Materials Project or the COD lists a sample in that entry's space group, which needn't be the relaxed crystal's.", "No lower state came from starting with parallel or opposed spins."]}, "run_times": {"relaxation_and_ground_state": ["The learned potential PET-OMat, first guess at the structure, which DFT may not use (32 atoms): 9 s on 4 vCPUs (AMD EPYC).", "r²SCAN single point, 3 runs (32 atoms): from 37 s (80 k-points, light settings) to 55 s (24 k-points, spin-polarised) on 4 vCPUs (Intel Xeon), summing to 2.2 min.", "r²SCAN single point, 18 runs: from 16 s (32 atoms, 80 k-points, spin-polarised, light settings) to 2.2 min (64 atoms, 45 k-points, spin-polarised, light settings) on 16 vCPUs (Intel Xeon), summing to 13 min.", "r²SCAN relaxation, 2 runs (32 atoms, 90 k-points): 46 s (8 steps) and 46 s (7 steps) on 16 vCPUs (Intel Xeon).", "r²SCAN single point with band energies (32 atoms, 108 k-points, bands at 77 k-points): 45 s on 16 vCPUs (Intel Xeon).", "Together these used 4.3 vCPU-hours."]}}